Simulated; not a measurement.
{"material": "amorphous Ta₆₁Ge₃₉ oxide", "nominal_atomic_percent": {"Ge": 11.8, "O": 69.74, "Ta": 18.46}, "how_its_cells_were_made": "The learned potential PET-MAD-S 1.6 cooled 6 melts of about 98 atoms (starting temperature 4000 to 4300 K) at 89 to 95 K/ps, with its pressure corrected to DFT's, to 45% of their starting temperature, and then to 300 K in a few ps. VASP, in r²SCAN+rVV10 without spin, then relaxed each glass's atoms and volume at 0 K. Springs kept the hot anions from pairing. So fast a quench leaves more disorder than a real glass has, and the composition may really crystallise or unmix.", "cell": "Number 1 of 6. One cell's values scatter about the glass's.", "atoms_in_the_cell": {"Ge": 12, "O": 69, "Ta": 18}, "structure": {"method": "A learned potential's quench, last relaxed in r²SCAN+rVV10 by our DFT code.", "cubic_cell_side_angstrom": 11.071, "positions_angstrom": {"Ge": [[4.63, 1.59, 9.45], [1.78, 1.74, 9.05], [7.25, 3.19, 9.63], [5.29, 5.74, 10.53], [8.59, 0.35, 4.64], [5.96, 1.39, 2.3], [10.81, 10.18, 2.88], [5.27, 4.57, 2.54], [10.0, 10.3, 7.04], [9.83, 10.3, 10.46], [5.34, 10.42, 7.57], [2.58, 6.08, 3.05]], "O": [[8.23, 9.65, 10.86], [3.21, 10.37, 5.17], [9.93, 8.7, 6.26], [1.32, 6.17, 4.22], [8.61, 0.05, 6.35], [0.45, 2.68, 8.44], [5.68, 8.89, 2.84], [10.23, 2.74, 2.38], [5.46, 0.65, 3.84], [8.25, 4.9, 1.91], [2.02, 2.01, 1.7], [3.97, 5.15, 3.77], [2.66, 7.33, 8.83], [8.5, 4.52, 4.37], [5.2, 4.54, 0.85], [8.3, 6.99, 10.59], [6.36, 10.98, 1.35], [9.87, 3.63, 6.6], [8.16, 7.92, 8.07], [3.84, 9.58, 7.73], [0.34, 8.8, 3.77], [6.92, 4.92, 10.05], [7.45, 2.88, 7.91], [5.2, 1.07, 7.88], [1.29, 9.49, 8.48], [4.3, 6.86, 0.46], [6.0, 2.23, 10.3], [10.0, 5.2, 9.24], [10.61, 6.32, 6.71], [5.77, 7.11, 9.43], [6.25, 4.43, 5.7], [7.66, 10.27, 3.7], [9.97, 0.81, 0.1], [2.39, 0.78, 7.74], [2.19, 5.02, 1.72], [6.15, 5.94, 3.27], [8.18, 2.12, 4.68], [6.15, 3.18, 3.08], [7.2, 6.96, 5.25], [9.68, 10.53, 8.72], [7.73, 1.75, 2.03], [9.45, 9.85, 1.85], [5.89, 10.13, 5.93], [1.38, 7.01, 11.04], [4.41, 1.76, 1.58], [10.21, 0.34, 3.99], [0.9, 10.98, 1.86], [6.44, 9.83, 8.76], [0.47, 3.32, 0.01], [10.44, 5.58, 0.87], [4.27, 4.95, 9.35], [1.69, 8.29, 6.17], [8.14, 5.37, 7.12], [4.07, 0.33, 10.49], [3.0, 9.36, 0.17], [9.54, 6.95, 4.49], [3.16, 7.65, 2.63], [8.0, 7.67, 2.23], [0.03, 9.17, 10.77], [0.42, 10.84, 6.38], [1.48, 0.85, 10.56], [3.24, 2.68, 9.35], [6.14, 8.64, 0.45], [4.7, 7.92, 4.93], [3.71, 10.3, 2.34], [8.68, 3.3, 10.6], [4.2, 5.93, 6.69], [1.7, 4.81, 6.97], [1.52, 5.0, 9.39]], "Ta": [[8.93, 5.27, 10.79], [7.11, 8.35, 9.72], [1.71, 8.61, 10.07], [5.28, 6.22, 5.19], [8.11, 6.31, 3.42], [2.99, 5.66, 8.18], [7.88, 3.68, 6.23], [7.52, 9.58, 1.81], [3.05, 0.52, 1.07], [1.07, 5.17, 0.2], [2.19, 10.17, 6.85], [4.38, 8.52, 1.38], [8.5, 3.18, 2.9], [8.74, 7.04, 6.57], [4.86, 10.01, 4.34], [0.24, 1.79, 1.04], [0.37, 7.53, 5.19], [0.02, 4.42, 7.77]]}}, "density": {"method": "The volume that VASP's r²SCAN+rVV10 gave after the learned potential's quench.", "known_error": "It was 4% from the measured density (root mean square) in 45 oxide glasses and dense films.", "g_per_cm3": 6.4}, "thermal_conductivity": {"method": "Calculated by the harmonic theory of Allen and Feldman, in r²SCAN+rVV10 without spin, by our plane-wave PAW DFT code. That relaxed the cell's atoms again at its volume, to 0.003 eV/Å, and found its force constants by perturbation theory, at 500 eV and Γ. They were interpolated to 4×4×4 wavevectors, with the long-ranged forces of the Born charges. A mode's diffusivity sums its couplings to the others by the heat flux, and we gave that sum's delta function a Gaussian's standard deviation of 1.2 meV, which is four spacings of the lower half of the modes. The modes have Bose–Einstein statistics, and the structure is frozen at every temperature. Anharmonicity, the long free paths of sound waves, any electrons' heat and a film's interfaces are left out.", "known_error": "It usually reads low, and it failed its check on films. For about 55 bulk oxide glasses at room temperature, it gave a median 0.8 of the measured value, and 0.65 to 1.1 for eight in ten. About a quarter of those were measured as diffusivities, which we multiplied by our own heat capacities. For 19 oxide and nitride films the median was 0.8 too, but that range was 0.5 to 1.6, and it predicted the changes between one laboratory's films no better than assuming none. In–Zn and In–Ga–Zn oxides read 0.45 to 0.75, and no oxide of Hf or Zr could be checked. Other temperatures are nearly unchecked, and the cold values can be much lower still, as Si₃N₄'s was at 100 K.", "at_300_k_w_per_m_k": 0.645, "along_x_y_and_z_at_300_k_w_per_m_k": [0.649, 0.615, 0.671], "by_temperature_w_per_m_k": {"100 K": 0.344, "150 K": 0.458, "200 K": 0.539, "250 K": 0.599, "300 K": 0.645, "400 K": 0.707, "500 K": 0.744, "600 K": 0.767}}, "dielectric_response": {"method": "Perturbation theory in r²SCAN+rVV10 by our DFT code, on a shifted 2×2×2 mesh, with the ions' part from the harmonic modes at Γ. One soft mode can dominate that part in a cell.", "known_error": "These weren't themselves checked against measurements. In 356 oxide cells both constants were a median 2% above those of a method in VASP, whose static constant erred by about 25% against measured oxides. That one was 1.6 to 1.8 times too high for five of nine films with much La or Zr, and only 0.4 to 0.6 of the four highest measured constants, those of Nb₂O₅, SrTa₂O₆, LaLuO₃ and a bismuth borate.", "electronic_dielectric_constant": 3.83, "static_dielectric_constant": 13.3, "mean_born_charges_e": {"Ge": 3.87, "O": -2.24, "Ta": 5.99}}, "run_times": ["r²SCAN+rVV10 relaxation, perturbation theory with a field and Allen–Feldman sums in our DFT code (99 atoms): 455 s on 16 vCPUs (AMD EPYC)."]}